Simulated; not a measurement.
{"formula": "Sc2Rh5AlB2", "space_group": "P4/mbm", "property": "Seebeck coefficient against doping and temperature", "of": {"carriers": "holes"}, "method": {"name": "Boltzmann equation at a constant relaxation time, on r²SCAN's bands with spin–orbit coupling", "program": "The DFT code and BoltzTraP2 26.3.1", "known_error": "In our tests on six undoped semimetals at 300 K, it had the wrong sign in four, and missed the measured coefficients by 9 to 177 μV/K. In later tests with the DFT code on ScAs and WSi₂, whose bands overlap by over 1 eV, it had the right signs, and missed their small coefficients by up to 7 μV/K. Our only test on a doped crystal whose bands overlap by over 0.1 eV in r²SCAN was Cu₃SbSe₄, which is really a semiconductor, and there it missed measured coefficients by up to 340 μV/K. Our checks add no k-points between the lines that a note describes, so a value can occasionally be off by several times what they show, above all where many bands cross near an edge, as in a supercell."}, "notes": ["Each mass is that of one parabolic band with as many holes and the same conductivity or Seebeck coefficient. Those are of the holes alone, and count the undoped crystal's own among them.", "The values without an axis are for grains of all orientations side by side.", "While one sign of carrier conducts, the coefficient depends on how the relaxation time changes with energy, and not on its length. The second set of values has scattering in proportion to the density of states, which in doped crystals missed measurements by more, nearly always falling short, and sometimes had the wrong sign. Among undoped semimetals it had the measured sign in CoSi, NbP, NbAs, TaAs and ScAs, but on r²SCAN's bands not in Fe₂VAl.", "Doping only moves the Fermi level in the static crystal's bands, which is crude at 10²¹ per cm³. Phonon drag and polarons are left out, and whether the crystal can be so doped or so heated isn't calculated."], "caution": "Some of these results are doubtful; see the notes after them.", "values": {"net_doping_per_cm3": [1e+18, 1e+19, 1e+20, 1e+21], "seebeck_coefficient_microvolt_per_K": {"300 K": [27, 27, 26, 24], "600 K": [37, 37, 37, 35], "900 K": [32, 32, 33, 36]}, "seebeck_coefficient_with_scattering_by_density_of_states_microvolt_per_K": {"300 K": [0, 0, 0, -1], "600 K": [-14, -14, -13, -7], "900 K": [-18, -17, -17, -12]}, "seebeck_coefficient_by_axis_microvolt_per_K": {"a": {"300 K": [47, 47, 46, 36], "600 K": [78, 78, 76, 61], "900 K": [88, 88, 87, 77]}, "c": {"300 K": [12, 12, 12, 14], "600 K": [9, 9, 9, 12], "900 K": [-4, -4, -3, 3]}}, "conductivity_over_relaxation_time_1e18_per_ohm_m_s": {"300 K": [130, 130, 130, 160], "600 K": [130, 130, 130, 150], "900 K": [130, 130, 130, 150]}, "conductivity_over_relaxation_time_by_axis_1e18_per_ohm_m_s": {"a": {"300 K": [84, 84, 87, 110], "600 K": [80, 80, 82, 100], "900 K": [79, 79, 81, 98]}, "c": {"300 K": [230, 230, 230, 250], "600 K": [230, 230, 230, 240], "900 K": [240, 240, 240, 240]}}, "undoped_seebeck_coefficient_microvolt_per_K": {"300 K": 27, "600 K": 37, "900 K": 32}, "undoped_seebeck_coefficient_with_scattering_by_density_of_states_microvolt_per_K": {"300 K": 0, "600 K": -14, "900 K": -18}, "undoped_seebeck_coefficient_by_axis_microvolt_per_K": {"a": {"300 K": 47, "600 K": 78, "900 K": 88}, "c": {"300 K": 12, "600 K": 9, "900 K": -4}}, "undoped_conductivity_over_relaxation_time_1e18_per_ohm_m_s": {"300 K": 130, "600 K": 130, "900 K": 130}, "undoped_conductivity_over_relaxation_time_by_axis_1e18_per_ohm_m_s": {"a": {"300 K": 84, "600 K": 80, "900 K": 79}, "c": {"300 K": 230, "600 K": 230, "900 K": 240}}, "undoped_carriers_of_each_sign_per_cm3": {"300 K": 1.3e+21, "600 K": 1.4e+21, "900 K": 1.5e+21}, "fermi_level_below_the_valence_band_top_eV": {"300 K": [0.21, 0.22, 0.22, 0.26], "600 K": [0.2, 0.2, 0.21, 0.25], "900 K": [0.19, 0.19, 0.2, 0.24]}, "conductivity_mass_in_electron_masses": {"300 K": [0.51, 0.51, 0.52, 0.57], "600 K": [0.56, 0.56, 0.56, 0.61], "900 K": [0.63, 0.63, 0.64, 0.69]}, "seebeck_mass_in_electron_masses": {"300 K": [2.3, 2.3, 2.3, 2.4], "600 K": [2.3, 2.3, 2.3, 2.2], "900 K": [2.2, 2.2, 2.2, 2.1]}, "highest_power_factor_over_relaxation_time_1e10_W_per_m_K2_s": {"300 K": null, "600 K": 19, "900 K": 19}, "doping_at_that_power_factor_per_cm3": {"300 K": null, "600 K": 4e+20, "900 K": 1e+21}, "seebeck_coefficient_at_that_power_factor_microvolt_per_K": {"300 K": null, "600 K": 37, "900 K": 36}, "overlap_of_these_bands_eV": 0.43}, "structure": {"cell": {"a": 9.282, "c": 3.036}, "sites": [["Sc", "4g", 0.1751, 0.6751, 0], ["Rh", "2c", 0, 0.5, 0.5], ["Rh", "8j", 0.0707, 0.2163, 0.5], ["Al", "2a", 0, 0, 0], ["B", "4g", 0.3757, 0.8757, 0]], "relaxed_in": "r²SCAN", "starting_structure": "a calculated one from the Materials Cloud three-dimensional crystals database, as copied in the data set Massive Atomic Diversity"}, "ground_state": {"method": "r²SCAN", "program": "dft", "energy_above_hull_meV_per_atom": 0, "magnetic_order": "none"}, "notes_on_the_results": {"notes": ["The undoped crystal's own electrons and holes change the coefficient by 10 μV/K or more up to 10²¹ per cm³ at 300 K, up to 10²¹ at 600 K and up to 10²¹ at 900 K, and the second set's often at heavier doping and lower temperature too. Those values hang on the overlap, and on giving electrons and holes the same relaxation time. r²SCAN can close a real gap.", "The bands have an overlap of 0.43 eV, against an overlap of 0.43 eV without spin–orbit coupling. A narrow gap or an overlap can change much with the method, and these results with it.", "Within 0.3 eV of their top, the valence bands have maxima at a point near k = (0.5, 0.5, 0.39) (2 valleys, shared by 2 bands), at a point near k = (0.23, 0.23, 0.38) (8 valleys, 0.07 eV lower), at a point near k = (0, 0, 0.3) (2 valleys, 0.08 eV lower), at a point near k = (0, 0, 0.32) (2 valleys, 0.15 eV lower) and further off at other points. Here k is in the reciprocal axes of the conventional cell. Valleys with a barrier of under 15 meV between them count as one. Where two bands cross, the interpolation can make the crossing look like a valley.", "The sums count the calculated bands' states within 1.2 eV of the band edges, with BoltzTraP2's limit on the Fermi function's argument (fd._FD_XMAX) set to 60. For the second set, our script finds the mean squared velocity at each energy in bins of 0.005 meV, on up to eight randomly shifted k-meshes.", "BoltzTraP2 interpolated the bands from 1,612 k-points that symmetry leaves distinct, and misses further points near the edges by about 3 meV. The crystal's lattice planes lie up to 9.3 Å apart, so each k-point near a band edge was put on a line of 12 across the zone, at right angles to those planes. As a check, the sums were repeated with lines of half as many, and on a coarser mesh of the interpolated bands, each time with other random shifts. That changes the given tables of Seebeck coefficients and conductivities by 2% or less, with a coefficient's size taken as at least 86 μV/K and at most 500. Any that it changes by over 5%, or doesn't give, is null, as is an axis's coefficient wherever its conductivity is. So is any mass or power factor that rests on one, or itself changes by over 10%, or whose best doping isn't settled.", "If the real crystal has a gap, even HSE06 may leave it too narrow or closed, since the structure was relaxed without one, which can move the bonds that set it.", "The undoped values hang on the overlap, and the coefficient above all on the assumption that electrons and holes have the same relaxation time. At 600 and 900 K the two sets disagree even in its sign, so the bands alone don't settle it.", "The highest power factor is sought among the dopings of 10¹⁷ to 10²¹ per cm³ that give the coefficient the carriers' own sign, and leave the Fermi level within 0.5 eV of the overlap. At 900 K it is still rising at one of those limits. At 600 and 900 K its coefficient is under 100 μV/K in size, so the carriers' own conduction of heat would leave a poor thermoelectric."]}, "run_times": {"this_property": ["r²SCAN+SOC single point with band energies, 6 runs (20 atoms, 224 k-points): from 54 s (bands at 27 k-points) to 80 s (bands at 126 k-points) on 16 vCPUs, summing to 7.2 min.", "r²SCAN+SOC single point with band energies, 7 runs (20 atoms, 224 k-points): from 74 s (bands at 143 k-points) to 3.2 min (bands at 144 k-points) on 16 vCPUs (Intel Xeon), summing to 17 min.", "BoltzTraP2, band interpolation and Boltzmann transport, 3 runs (20 atoms, 23 bands): from 39 s (1,267 irreducible k-points) to 71 s (1,612 irreducible k-points) on 4 vCPUs, summing to 3.0 min.", "BoltzTraP2, band interpolation and search for valleys (20 atoms, 23 bands, 614 irreducible k-points): 14 s on 4 vCPUs (AMD EPYC).", "Together these used 6.5 vCPU-hours."]}}